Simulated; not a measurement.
{"fragment": "SiCH3", "formula": "SiCH3", "face": "Cu(111)", "about": "Part of a network of reactions for the thermal atomic layer deposition of Cu on itself. The slab was cut from the crystal at rev-vdW-DF2's lattice (a = 3.608 Å), and is 6.2 Å thick, with its lowest 50% of atoms held. In rev-vdW-DF2's tests of this slab with Cl, CO and an adatom, a finer k-mesh than the energies' moved an energy of adsorption by up to 0.02 eV (1.4%), a wider cell (where the site was the same) by 0.03 eV (2.2%), and more held layers by 0.04 eV (3.0%), where the percentages are of those energies' mean size.", "method": "Plane-wave PAW DFT. rev-vdW-DF2 made the structures and vibrations, from starts that learned potentials proposed, and r²SCAN+rVV10, optB88-vdW and RPBE are single points on those structures. optB88-vdW is close kin to rev-vdW-DF2, so their agreement shows little, and RPBE has no dispersion, so it binds large fragments too weakly. A star marks what is adsorbed. Each fragment is alone in its cell on a clean face, where a film that grows is crowded and rough. Energies are electronic, with no zero-point energy unless they say so. The slab is Cu64, with its lowest 32 atoms held, in a cell of 0.90 nm² by 22.5 Å, with a dipole correction. Its k-mesh is 2×2 shifted for structures and 4×4 shifted for energies, which are extrapolated from a Gaussian smearing of 0.2 eV. Each energy had a search for lower electronic states. rev-vdW-DF2's also tested for a magnet, and the other methods have spin only where it found one. Free molecules and solids were relaxed in rev-vdW-DF2 too, in cells and meshes of their own, and each method has one cutoff for them and the slab. Atoms count as bonded within 1.22 times the sum of their covalent radii plus 0.1 Å, and hollows of different stacking aren't told apart. Wavenumbers are with the slab held still, so by the reduced mass the stretch of a bond to one of its atoms is too low, by up to about half where that atom is much the lighter.", "search": "The learned potential PET-MAD relaxed 40 starts, which were made by docking it at random sites. It then tried 16 changes to the lowest. Another learned potential relaxed 96 more starts. DFT relaxed 5 of the proposed structures.", "known_errors": ["Against 9 binding energies of H, O and small molecules on Ru, Rh and Ir, derived from measurements, the mean absolute error was 0.33 eV (29% of the mean size) in rev-vdW-DF2, 0.49 (43%) in r²SCAN+rVV10, 0.33 (29%) in optB88-vdW and 0.29 (25%) in RPBE. In rev-vdW-DF2, all of them were too strong. RPBE's error is mostly that of NH₃ and two alkanes, which it binds too weakly or not at all. In rev-vdW-DF2, 7 differences between them of over 0.2 eV (0.61 on average) were 25% off, and 100% had the right sign. So rev-vdW-DF2 missed our pass mark (0.2 eV and 25%, with differences under 50% off and 85% right in sign). Trends between faces are barely tested. No measured case had a halogen, a precursor or a large ligand, or was on Mo or a compound.", "A random 75 early fragments were searched again, about three times as hard and from another seed. In rev-vdW-DF2 that found a state over 0.1 eV lower (3% of a mean formation energy) in 6 of them, by at most 0.8 eV. The larger ones among them had had about 50 to 65 starts on PET-MAD, where later ones have 112."], "formation_energy_eV": {"reaction": "CH4(g) + SiH4(g) → SiCH3* + 2.5 H2(g)", "rev-vdW-DF2": 0.04, "r²SCAN+rVV10": -0.07, "optB88-vdW": 0.13, "RPBE": 0.55, "range": "0.62 eV, 314% of their mean size (0.20 eV without RPBE)", "signs": "differ"}, "in_rev-vdW-DF2": {"bonded": "Si to 3 Cu", "bonds_to_the_slab_Å": {"Si5–Cu(s)": [2.26, 2.26, 2.27]}, "own_bonds_Å": {"C1–H2": 1.1, "C1–H3": 1.1, "C1–H4": 1.1, "C1–Si5": 1.88}, "bader_charge_e": 0.38, "bader_charges_e": {"C1": -0.73, "H2": 0.04, "H3": 0.04, "H4": 0.04, "Si5": 0.99}, "work_function_eV": {"clean": 5.02, "with_it": 4.41}, "d_band_centre_of_the_bonded_atoms_when_clean_eV": -2.44, "largest_move_of_a_slab_atom_Å": 0.09, "wavenumbers_cm-1": "54 72 77 175 181 261 700 708 709 1210 1387 1388 2939 3027 3028", "poses_and_their_eV_above_it_on_the_structures_mesh": [["Si to 3 Cu", 0.0], ["Si to 3 Cu", 0.03]], "structure_Å": "C1 0.00 0.00 3.53; H2 0.86 -0.56 3.91; H3 -0.92 -0.47 3.90; H4 0.05 1.03 3.91; Si5 0.01 0.00 1.66; Cu(s) -0.01 -1.55 0.01; Cu(s) -1.35 0.79 0.02; Cu(s) 1.35 0.79 0.01"}, "run_times": ["a search for a fragment's poses with the learned potential PET-MAD (69 atoms): 102 s on 16 vCPUs (AMD EPYC).", "relaxations with a learned potential, and not DFT (69 atoms): 7 s on one shared H100.", "rev-vdW-DF2 relaxation of a slab, 6 runs (64 to 69 atoms): 33 to 390 s each on 16 vCPUs (AMD EPYC, Intel Xeon).", "rev-vdW-DF2 single point on a slab, with a search for lower electronic states, 3 runs (64 to 69 atoms): 61 to 395 s each on 16 vCPUs (AMD EPYC, Intel Xeon).", "r²SCAN+rVV10 single point on a slab, with a search for lower electronic states, 2 runs (64 to 69 atoms): 156 to 211 s each on 16 vCPUs (AMD EPYC, Intel Xeon).", "optB88-vdW single point on a slab, with a search for lower electronic states, 2 runs (64 to 69 atoms): 51 to 142 s each on 16 vCPUs (AMD EPYC, Intel Xeon).", "RPBE single point on a slab, with a search for lower electronic states, 2 runs (64 to 69 atoms): 42 to 53 s each on 16 vCPUs (AMD EPYC).", "rev-vdW-DF2 force constants of an adsorbate by finite differences in the DFT code (69 atoms): 327 s on 16 vCPUs (AMD EPYC)."]}